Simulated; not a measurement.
{"formula": "ZnWO4", "space_group": "P2/c", "property": "sound speeds, the Debye temperature, and rough estimates of the thermal conductivity", "method": {"name": "Christoffel's equation for sound, starting from the crystal as relaxed in PBE+U (U = 6.2 eV on W)", "program": "dft", "run_in": "PBE+U", "by_quantity": ["Debye temperature, longitudinal speed of sound, transverse speed of sound: PBE+U, from the elastic constants"], "in_general": "The elastic constants, from strained cells in the ground state's own method, give the speeds and the Debye temperature. Cahill's model gives the conductivity of a glass, and Slack's formula a rough one for the crystal, with no scattering calculated and the anharmonicity guessed from Poisson's ratio. In our test on 51 measured crystals, with r²SCAN's elastic constants, Slack's was typically off by a factor of 2.6, either way. The ground state's own program gives the stresses. Our own scripts fit the elastic constants to them, and apply the published formulas."}, "values": {"longitudinal_sound_speed_of_a_polycrystal_in_km/s": 5.05, "shear_sound_speed_of_a_polycrystal_in_km/s": 2.42, "Debye_mean_of_the_sound_speeds_in_km/s": 2.67, "highest_sound_speed_in_any_direction_in_km/s": 5.95, "lowest_sound_speed_in_any_direction_in_km/s": 1.49, "acoustic_impedance_of_a_polycrystal_in_MRayl": 38.4, "Debye_temperature_from_the_elastic_constants_in_K": 354, "least_lattice_thermal_conductivity_at_300_K_by_Cahill's_model_in_W/(m_K)": 0.96, "lattice_thermal_conductivity_at_300_K_by_Slack's_formula_in_W/(m_K)": 2.2}, "structure": {"cell": {"a": 4.737, "b": 5.807, "c": 4.976, "beta": 91.03}, "sites": [["Zn", "2e", 0, 0.1802, 0.25], ["W", "2f", 0.5, 0.6805, 0.25], ["O", "4g", 0.2441, 0.1272, 0.5968], ["O", "4g", 0.2858, 0.3941, 0.0632]], "relaxed_in": "PBE+U (U = 6.2 eV on W)", "starting_structure": "a measured one from the Crystallography Open Database"}, "notes_on_the_results": {"notes": ["Sound, from the elastic constants by the DFT code's PBE+U: in a polycrystal 5.05 km/s lengthwise and 2.42 in shear, from a bulk modulus of 135 GPa, a shear modulus of 44.5 GPa and a density of 7.60 g/cm³. Its acoustic impedance is 38.4 MRayl.", "The three waves' speeds in km/s are 5.29, 2.80 and 1.50 along a; 4.77, 2.78 and 1.49 along b; 5.93, 2.82 and 2.77 along c. Over all directions they range from 1.49 to 5.95.", "Debye temperature: 354 K, from a mean speed of 2.67 km/s, which is over the single crystal's directions and weights the slowest waves most.", "Cahill's model gives 0.96 W/(m K) at 300 K for the conductivity that its lattice would have as a glass, which is roughly the least that it could have.", "Slack's formula gives 2.2 W/(m K) at 300 K, for 12 atoms in the primitive cell and a Grüneisen parameter of 2.14, which is only guessed from Poisson's ratio, 0.35. No scattering of phonons was calculated."]}, "run_times": {"this_calculation": ["PBE+U relaxation in a fixed cell for the elastic constants, 7 runs (12 atoms, 150 k-points): from 4 s (1 step) to 82 s (8 steps) on 16 vCPUs (Intel Xeon), summing to 4.4 min.", "PBE+U relaxation in a fixed cell for the elastic constants, 2 runs (12 atoms, 150 k-points, 6 steps): 51 s each on 4 vCPUs (Intel Xeon).", "Together these used 78 vCPU-minutes."]}}